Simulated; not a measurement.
{"formula": "CsK2CrO4", "space_group": "I-42m", "property": "effective masses", "method": {"name": "r²SCAN+U without spin–orbit coupling or phonons, as the bare bands' conductivity masses, averaged over each edge's carriers at 300 K", "program": "The DFT code and BoltzTraP2 26.3.1"}, "notes": ["A carrier's mass is the harmonic mean over directions.", "The distance to the next band is the least at one k-point, among the states within 0.1 eV of the edge.", "A density-of-states mass is that of one band with both spins which would hold as many carriers.", "The moments are held in their order, which a real crystal may have lost at 300 K. Another order, even of nearly the same energy, can halve or double a heavy mass.", "These masses can depend strongly on the U, and with the same U two codes differed by a quarter in one of our tests. Real carriers in such a crystal may hop as small polarons, which are left out.", "Coordinates of k are in the reciprocal axes of the conventional cell.", "The remaining notes are on the crystal's structure and ground state.", "r²SCAN+U can choose the wrong magnetic order, or give one to a crystal that really has none."], "caution": "Some of these results are doubtful; see the notes after them.", "structure": {"cell": {"a": 6.396, "c": 7.712}, "sites": [["Cs", "2a", 0, 0, 0], ["K", "4d", 0, 0.5, 0.25], ["Cr", "2b", 0, 0, 0.5], ["O", "8i", 0.1585, 0.1585, 0.38]], "relaxed_in": "r²SCAN+U (U = 1 eV on Cr)", "starting_structure": "a calculated one, made by putting other elements into a structure from the Materials Project or the Crystallography Open Database and relaxing it with the learned potential PET-OMat"}, "values": {"electron_mass_mₑ": 2.8, "electron_masses_by_direction_mₑ": {"in the ab plane": 2.4, "along c": 4.2}, "electron_density_of_states_mass_mₑ": 1.6, "effective_density_of_conduction_states_at_300_K_per_cm3": 5e+19, "conduction_bottom_at": "zone-boundary point k = (0, 0, 1)", "distance_to_the_next_conduction_band_of_its_spin_eV": 1.72, "distance_to_the_conduction_bottom_of_the_other_spin_eV": 0.86, "hole_mass_mₑ": 7.6, "hole_masses_by_direction_mₑ": {"in the ab plane": 7.9, "along c": 7.2}, "hole_density_of_states_mass_mₑ": 8.4, "effective_density_of_valence_states_at_300_K_per_cm3": 6.1e+20, "valence_top_at": "zone-boundary point k = (0.5, 0, 0.5)", "distance_to_the_next_valence_band_of_its_spin_eV": 2.32, "distance_to_the_valence_top_of_the_other_spin_eV": 2.39}, "ground_state": {"method": "r²SCAN+U", "program": "dft", "energy_above_hull_meV_per_atom": 29, "magnetic_order": "ferromagnetic", "kind_of_order_is_decided_in_this_method": false}, "notes_on_the_results": {"notes": ["The gap of these bands, 0.51 eV, is well under HSE06's, 2.26, but HSE06 can overstate the gaps of such compounds, so either may be the nearer.", "The real crystal may be a metal, without these band edges.", "The remaining notes are on the crystal's structure and ground state.", "The magnetic order is undecided, since the lowest states are too close to rank with confidence.", "The gap depends on the order: in r²SCAN+U and on the same k-points, another state, with opposed spins and no net moment, has a gap that is 0.17 eV wider.", "In our tests on oxides of tetravalent or pentavalent Cr, so narrow a gap in r²SCAN with a U was typically a quarter of HSE06's. So it may be several times too narrow, though the only one that we could set against measurement was too wide."], "on_the_method": {"known_error": "We have no test on magnets or on bands as narrow as its holes', whose masses depend strongly on the functional and the U, and whose real carriers often hop as small polarons."}}, "run_times": {"this_property": ["r²SCAN+U single point with band energies (8 atoms, 256 k-points, bands at 40 k-points, spin-polarised): 38 s on 4 vCPUs (Intel Xeon).", "r²SCAN+U single point with band energies, 3 runs (8 atoms, 256 k-points, spin-polarised): from 12 s (bands at 205 k-points) to 35 s (bands at 320 k-points) on 16 vCPUs, summing to 72 s.", "BoltzTraP2, band interpolation and Boltzmann transport (8 atoms, 2 bands, 205 irreducible k-points): 2 s on 4 vCPUs (AMD EPYC).", "Together these used 22 vCPU-minutes."]}}